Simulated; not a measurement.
{"formula": "BaGaGe", "space_group": "P-6m2", "property": "orbital make-up of the electronic states", "method": {"name": "r²SCAN, with Löwdin's projections of the states", "program": "our DFT code", "known_error": "In our tests on 61 crystals, our DFT code and VASP agreed within 0.05 eV on a centre and 1 point on a share nine times in ten, but another choice of orbitals often changes a share by 10 to 60% of itself, and typically moves a centre by 0.1 eV, or by 0.3 for an early metal's d and 0.7 for a metal's p."}, "notes": ["Our DFT code projects the states on free atoms' orbitals, made orthogonal by Löwdin's method, and our own script averages over energy, so counts and shares are approximate.", "A shell's centre is the mean energy of the middle 80% of its filled states, over all its element's atoms, and its marks are the means around their 10% and 90% points. Its count includes its share of the bonds, so a formally empty shell has one too.", "Energies are from the Fermi level, and states are counted down to −17 eV. A shell may have gaps between its marks, so its centre is a mean and needn't be a level. Weight in a distant band can pull a mark far out, and the centre too.", "Densities of states are of both spins, and are converged to about 5%, except beside narrow peaks and in dips. Those at the Fermi level are averaged over about 0.1 eV, so beside a steep edge they take in its tail.", "The rest of the states lies in shells that aren't named, such as most elements' outer s, or in no orbital, as between the atoms. Most metals' empty p shells aren't projected on, so their neighbours' counts and shares take in part of that weight.", "The empty d shell of Ba is projected on for the shares, and not for the counts.", "The d shell of Ba is wide enough to take in part of the neighbours' states, so its weight at the Fermi level can be too high.", "These states are calculated without spin–orbit coupling, which would split Ba 5p."], "caution": "The crystal's structure or ground state is in some doubt; see the notes after the results.", "values": {"filled_shells": {"Ba 5p": {"electrons_per_atom": 6.0, "centre_eV": -13.86, "lower_mark_eV": -14.1, "upper_mark_eV": -13.2}, "Ga 4s": {"electrons_per_atom": 1.2, "centre_eV": -7.08, "lower_mark_eV": -10.2, "upper_mark_eV": -3.8}, "Ga 4p": {"electrons_per_atom": 2.6, "centre_eV": -3.14, "lower_mark_eV": -10.0, "upper_mark_eV": -0.4}, "Ge 4s": {"electrons_per_atom": 1.3, "centre_eV": -9.0, "lower_mark_eV": -10.6, "upper_mark_eV": -4.9}, "Ge 4p": {"electrons_per_atom": 3.3, "centre_eV": -2.89, "lower_mark_eV": -7.1, "upper_mark_eV": -1.3}}, "states_at_the_fermi_level_per_eV_per_atom": 0.42, "mean_states_per_eV_per_atom_in_ranges_from_the_fermi_level": {"−1.5 to 0 eV": 0.32, "−0.3 to 0 eV": 0.47, "0 to 0.3 eV": 0.42, "0 to 1.5 eV": 0.47}, "shares_at_the_fermi_level_percent": {"Ba 5d": 52, "Ga 4p": 24, "Ge 4p": 15, "Ga 4s": 3, "Ge 4s": 3, "the rest": 3}, "states_at_the_fermi_level_per_eV_per_atom_of_its_element": {"Ba 5d": 0.65, "Ga 4s": 0.042, "Ga 4p": 0.3, "Ge 4s": 0.033, "Ge 4p": 0.19}}, "structure": {"cell": {"a": 4.322, "c": 5.136}, "sites": [["Ba", "1a", 0, 0, 0], ["Ga", "1d", "1/3", "2/3", 0.5], ["Ge", "1f", "2/3", "1/3", 0.5]], "relaxed_in": "r²SCAN", "starting_structure": "a calculated one from the Materials Project"}, "ground_state": {"method": "r²SCAN", "program": "our DFT code", "energy_above_hull_meV_per_atom": 9, "magnetic_order": "none"}, "notes_on_the_results": {"notes": ["Within 1.5 eV of the Fermi level the density of states, per eV and atom and averaged over about 0.1 eV, is highest (0.66) at the lower end of that range. Within 1.5 eV of the Fermi level it is lowest (0.006) at −0.90 eV.", "The remaining notes are on the crystal's structure and ground state.", "The crystal lies 9 meV per atom above another structure of this formula, one from the Materials Project in space group P6_3/mmc."]}, "run_times": {"this_property": ["Our DFT code, r²SCAN single point with density of states, 2 runs (3 atoms, 700 k-points, 4,212-point k-mesh for the density of states): 25 to 26 s each on 4 vCPUs (AMD EPYC).", "Of these, the runs added for the analysis of the shells (methods run: r²SCAN) used 1.7 vCPU-minutes.", "Of these, the runs added for the analysis of the Fermi level (methods run: r²SCAN) used 1.7 vCPU-minutes.", "A calculation may also rest on runs that weren't added for it."]}}